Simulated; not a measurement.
{"property": "formation energy and charge levels of a defect in a 2D semiconductor or insulator", "host": "monolayer WSe₂ (2H)", "formula": "WSe2", "defect": "Sc on a site of W", "symbol": "Sc_W", "series": ["Atoms on a site of W, in monolayer WSe₂, with what is put in changing", "Monolayers with Sc on the site of a cation, with the host changing"], "method": "Plane-wave PAW DFT in our DFT code, on a free-standing monolayer that repeats only in its plane, with no symmetry and no vibrations. r²SCAN+rVV10 made 61 rough relaxations in a cell of 48 sites at one k-point, from different sites, remade bonds, random moves and net spins, and from the lowest neutral shapes among 120 relaxations in the learned potential PET-MAD and in another. r²SCAN+rVV10 relaxed the lowest few at each charge in the main cell of 108 sites at Γ, and HSE06, which has no dispersion here, relaxed the lowest few of those, and each charge's shape at the next. r²SCAN+rVV10 also tried HSE06's lowest. rev-vdW-DF2 relaxed only r²SCAN+rVV10's lowest, or failing that HSE06's. Each of these three functionals has its own lattice, which is held. Forces were brought under 0.025 eV/Å. The charges from −2 to +2 were tried. The screened hybrid is a single point on HSE06's structure. It is r²SCAN with a share of exact exchange that follows the sheet's calculated screening, from 6% at short range to 100% at long range. Spin–orbit coupling is only in the values that name it, which are single points with any moment along the normal. Each listed charge's lowest state in the main cell was tested by our DFT code's search for lower electronic states. A charged cell is corrected to a lone defect by our own form of the dielectric-slab correction (after Komsa and others, Phys. Rev. X 4, 031044), with r²SCAN+rVV10's static polarisabilities and the far atoms' potentials.", "lab_check_and_known_error": "This kind missed its lab check for levels, sites and ionisation energies, and passed it for the type of doping. The levels were measured by tunnelling in Mo and W dichalcogenides on substrates, while these sheets are free, and are themselves uncertain by 0.1 to 0.35 eV. With spin–orbit shifts added, HSE06's one-electron levels missed 21 measured depths by 0.30 eV on average (14% of the gap, against a mark of 10%), mostly by being shallower, and ordered 87% of clearly different pairs rightly. Its charge transition levels missed 12 by 0.29 eV (15%), the screened hybrid's by 0.27 (14%), and both ordered only 55% rightly. HSE06 had the measured type of doping in 24 of 26 cases, and the site, shape or spin in 10 of 14, some of them measured on thicker crystals, and two hosts' ionisation energies missed by 3% on average. Before doubtful measurements were set aside those were 25 of 29, 10 of 15 and, for three hosts, 6%. No formation energy was checked against a measurement. In r²SCAN+rVV10, and mostly in Mo and W dichalcogenides, a cell about twice as large moved formation energies and levels by 0.02 eV on average (under 1% of the mean energy or gap), though a shallow carrier's can move by 0.2. In that functional VASP repeated 49 formation energies to 0.02 eV on average (0.7% of their mean size), and 99 levels to under 0.01 eV (0.3% of the gap). In 59 cases from across this kind, a search with three times the starts found an HSE06 state that was over 0.1 eV lower (4% of a typical gap) at 10 of 195 charges, by up to 0.85 eV, though at none in a Mo or W dichalcogenide.", "definitions": "A defect counts as named while its guests stay near their sites and no other atom leaves its own by most of a bond. Other defects of the same atoms, such as swaps, weren't searched in full. Charge transition levels are thermodynamic, between the lowest shapes and spins found at each charge, and include the weakly screened energy of charging a sheet in vacuum. Of the band gaps, only the screened hybrid's and G₀W₀'s have that energy too, so a level just beyond another method's edge (a negative depth) can be inside a free sheet's gap. The screened hybrid's depths can be a few tenths of an eV too large, as its gap is mostly wider than G₀W₀'s and lacks spin–orbit coupling. A substrate or a dielectric would narrow the gap, and make donors and acceptors shallower. A carrier spreads over the cell if its mean weight on the outer half of the atoms is over 60% of that on all. A charge that is only such a carrier isn't counted, and a method that doesn't hold a charge has no value for its levels. A defect that is positive at mid-gap acts as a donor, and one that is negative as an acceptor, while a neutral one may still be a deep trap. There two charges are given where a level lies within 0.1 eV, and a neutral defect's spread carrier counts as given up. The screening length is 2π times the in-plane polarisability. One-electron levels are Kohn–Sham eigenvalues above that method's valence band, aligned by the far atoms with no charge correction. They're among the ten bands on either side of the last filled one, less those that spread over the cell. Without spin or spin–orbit coupling each holds two electrons. HSE06's solid reservoirs have r²SCAN+rVV10's cells, which are scaled to its own minimum unless they hold layers, chains or molecules. In a limit that is rich in one of the host's elements, the monolayer sets the other's, and no further compound is considered. A method in which the monolayer is unstable against its elements has no such limits. Heights count from the bent sheet, and nearest atoms are in Å from the defect's middle, with z along the normal. Moments are Hirshfeld's. A small v is a vacancy.", "notes": ["Sc_W(+1) has another spin within 0.05 eV in HSE06, so its spin is undecided.", "Sc_W(+1) has opposed moments in HSE06, which favours them, so it may be a broken-symmetry stand-in for the true spin state. Its largest moment is 0.3 μB there, and 0.3 in r²SCAN+rVV10.", "Sc_W(0) has another spin within 0.05 eV in HSE06, so its spin is undecided.", "Sc_W(0) ended with other moments in r²SCAN+rVV10 with spin–orbit coupling than it started with.", "Sc_W(-1) is counted, in r²SCAN+rVV10 and the runs that start from it, with a net spin of 0 μB.", "Sc_W(-1) has another spin within 0.05 eV in HSE06, so its spin is undecided.", "In r²SCAN+rVV10 the level to the charge +2 lies well inside the valence band, and isn't listed.", "The charge -3 wasn't tried, and may be stable too."], "host_values": {"lattice_constants_Å": {"HSE06": [3.287], "r²SCAN+rVV10": [3.299], "rev-vdW-DF2": [3.304]}, "bonds_in_HSE06_Å": {"W–Se": [2.52]}, "band_gap_eV": {"HSE06": 2.08, "screened hybrid": 2.58, "r²SCAN+rVV10": 1.7, "rev-vdW-DF2": 1.6, "r²SCAN+rVV10 with spin–orbit coupling": 1.41, "G₀W₀ from r²SCAN, on HSE06's structure": 2.35}, "valence_band_from_the_vacuum_eV": {"HSE06": -5.47, "screened hybrid": -5.77, "r²SCAN+rVV10": -5.34, "rev-vdW-DF2": -5.31, "r²SCAN+rVV10 with spin–orbit coupling": -5.09}, "static_screening_length_in_r²SCAN+rVV10_Å": 44.1, "formation_energy_eV_per_formula_unit": {"HSE06": -1.94, "r²SCAN+rVV10": -1.62, "rev-vdW-DF2": -1.48}}, "formation_energy_when_neutral_eV": {"from hcp Sc and bcc W": {"HSE06": -0.36, "r²SCAN+rVV10": -0.7, "rev-vdW-DF2": -0.41}, "on the two limits": "They are lower bounds, since a guest's own compounds with the host's elements may form first, which can raise them by several eV.", "W-rich, with Sc from hcp Sc": {"HSE06": -0.36, "r²SCAN+rVV10": -0.7, "rev-vdW-DF2": -0.41}, "Se-rich, with Sc from hcp Sc": {"HSE06": -2.31, "r²SCAN+rVV10": -2.32, "rev-vdW-DF2": -1.89}}, "charge_with_the_Fermi_level_at_mid_gap": {"HSE06": "-1", "screened hybrid": "-1", "r²SCAN+rVV10": "-1", "rev-vdW-DF2": "-1"}, "charges_stable_within_the_gap": {"HSE06": [0, -1, -2], "screened hybrid": [1, 0, -1, -2]}, "charge_transition_levels": [{"transition": "(+1/0)", "from_the_vacuum_eV": {"HSE06": -5.57, "screened hybrid": -5.58, "r²SCAN+rVV10": -5.52, "rev-vdW-DF2": -5.5, "r²SCAN+rVV10 with spin–orbit coupling": -5.37}, "above_the_valence_band_eV": {"HSE06": -0.1, "screened hybrid": 0.19, "r²SCAN+rVV10": -0.18, "rev-vdW-DF2": -0.18, "r²SCAN+rVV10 with spin–orbit coupling": -0.28}, "below_the_conduction_band_eV": {"HSE06": 2.17, "screened hybrid": 2.39, "r²SCAN+rVV10": 1.88, "rev-vdW-DF2": 1.78, "r²SCAN+rVV10 with spin–orbit coupling": 1.69}}, {"transition": "(0/-1)", "caution": "Some of these results are doubtful; see the notes after them.", "from_the_vacuum_eV": {"HSE06": -4.57, "screened hybrid": -4.59, "r²SCAN+rVV10": -4.6, "rev-vdW-DF2": -4.67, "r²SCAN+rVV10 with spin–orbit coupling": -4.54}, "above_the_valence_band_eV": {"HSE06": 0.91, "screened hybrid": 1.18, "r²SCAN+rVV10": 0.74, "rev-vdW-DF2": 0.65, "r²SCAN+rVV10 with spin–orbit coupling": 0.55}, "below_the_conduction_band_eV": {"HSE06": 1.17, "screened hybrid": 1.4, "r²SCAN+rVV10": 0.96, "rev-vdW-DF2": 0.95, "r²SCAN+rVV10 with spin–orbit coupling": 0.86}, "notes_on_the_results": {"caution": ["At the charge -1, r²SCAN+rVV10 has another shape or spin than HSE06, and rev-vdW-DF2 starts from that."]}}, {"transition": "(-1/-2)", "caution": "Some of these results are doubtful; see the notes after them.", "from_the_vacuum_eV": {"HSE06": -3.66, "screened hybrid": -3.69, "r²SCAN+rVV10": -3.69, "rev-vdW-DF2": -3.78, "r²SCAN+rVV10 with spin–orbit coupling": -3.65}, "above_the_valence_band_eV": {"HSE06": 1.81, "screened hybrid": 2.08, "r²SCAN+rVV10": 1.65, "rev-vdW-DF2": 1.54, "r²SCAN+rVV10 with spin–orbit coupling": 1.44}, "below_the_conduction_band_eV": {"HSE06": 0.27, "screened hybrid": 0.5, "r²SCAN+rVV10": 0.05, "rev-vdW-DF2": 0.06, "r²SCAN+rVV10 with spin–orbit coupling": -0.02}, "notes_on_the_results": {"caution": ["At the charge -1, r²SCAN+rVV10 has another shape or spin than HSE06, and rev-vdW-DF2 starts from that."]}}], "agreement_of_the_methods": "HSE06, r²SCAN+rVV10 and rev-vdW-DF2 agree on the sign of the formation energy from the elements, and span 0.34 eV, or 49% of the largest. HSE06, screened hybrid, r²SCAN+rVV10 and rev-vdW-DF2 agree on its charge at mid-gap. From the vacuum, the 4 functionals' (+1/0) levels span 0.08 eV, or 4% of HSE06's gap. From the vacuum, the 4 functionals' (0/-1) levels span 0.10 eV, or 5% of HSE06's gap. From the vacuum, the 4 functionals' (-1/-2) levels span 0.12 eV, or 6% of HSE06's gap.", "states": [{"charge": 1, "method": "HSE06", "net_spin_μB": 0, "structure": "One Sc lies on a site of W, with 6 Se at 2.60 (×2) and 2.64 (×4) Å and 6 W at 3.35 (×2), 3.40 (×2) and 3.46 (×2) Å.", "largest_moments_μB": ["W -0.32", "W 0.32", "W 0.30", "W -0.30"], "Bader_charges_e": ["Sc +1.68"], "one_electron_levels_in_the_gap_eV": {"HSE06": ["0.50: up, empty, 61% on W, 33% on Se, 7% on Sc", "0.77: up, empty, 58% on W, 33% on Se, 9% on Sc", "1.89: up, empty, 72% on W, 27% on Se", "0.50: down, empty, 61% on W, 33% on Se, 7% on Sc", "0.77: down, empty, 58% on W, 33% on Se, 9% on Sc", "1.89: down, empty, 72% on W, 27% on Se"], "r²SCAN+rVV10 with spin–orbit coupling": ["0.12 (×2): empty", "0.22 (×2): empty"]}, "charge_correction_eV": 0.69, "nearest_atoms": ["Sc 0.00 0.00 0.00", "Se 1.72 -0.99 1.68", "Se 1.72 -0.99 -1.68", "Se -0.03 2.06 1.65", "Se -0.03 2.06 -1.65", "Se -1.80 -1.00 1.65", "Se -1.80 -1.00 -1.65", "W 3.35 -0.02 0.00", "W 1.69 -2.89 0.00", "W 1.65 2.98 0.00", "W -1.75 -2.91 0.00", "W -1.66 3.03 0.00", "W -3.46 -0.08 0.00"], "next_states_found": [{"higher_by_eV": {"HSE06": 0.0}, "net_spin_μB": 2, "structure": "One Sc lies 0.05 Å sideways from a site of W, with 6 Se at 2.60 (×2) and 2.64 (×4) Å and 6 W at 3.35 (×2), 3.40 (×2) and 3.46 (×2) Å."}]}, {"charge": 0, "method": "HSE06", "net_spin_μB": 3, "structure": "One Sc lies on a site of W, with 6 Se at 2.62 Å and 6 W at 3.39 Å.", "largest_moments_μB": ["W 0.35", "W 0.35", "W 0.35", "W 0.35", "W 0.35", "W 0.35", "Sc 0.24"], "Bader_charges_e": ["Sc +1.67"], "one_electron_levels_in_the_gap_eV": {"HSE06": ["0.01: up, filled, 53% on W, 38% on Se, 9% on Sc", "1.79: up, empty, 74% on W, 25% on Se", "0.83 (×2): down, empty, 61% on W, 31% on Se, 8% on Sc", "1.08: down, empty, 55% on W, 36% on Se, 10% on Sc"], "r²SCAN+rVV10 with spin–orbit coupling": ["0.04: filled", "0.26: empty", "0.30: empty", "0.41: empty"]}, "nearest_atoms": ["Sc 0.00 0.00 0.00", "Se 0.00 2.02 -1.67", "Se 0.00 2.02 1.68", "Se 1.75 -1.01 1.68", "Se 1.75 -1.01 -1.68", "Se -1.75 -1.01 1.68", "Se -1.75 -1.01 -1.68", "W -1.65 2.96 0.00", "W 1.74 -2.91 0.00", "W 3.39 -0.05 0.00", "W 1.65 2.96 0.00", "W -3.39 -0.05 0.00", "W -1.74 -2.91 0.00"], "next_states_found": [{"higher_by_eV": {"HSE06": 0.01}, "net_spin_μB": 1, "structure": "One Sc lies on a site of W, with 6 Se at 2.63 Å and 6 W at 3.39 Å. Its moments are opposed (a broken-symmetry state), so this isn't a true gap between multiplets."}]}, {"charge": -1, "method": "HSE06", "net_spin_μB": 2, "structure": "One Sc lies on a site of W, with 6 Se at 2.61 (×4) and 2.64 (×2) Å and 6 W at 3.32 (×2), 3.37 (×2) and 3.42 (×2) Å.", "largest_moments_μB": ["W 0.38", "W 0.38", "W 0.29", "W 0.29", "Sc 0.16"], "Bader_charges_e": ["Sc +1.66"], "one_electron_levels_in_the_gap_eV": {"HSE06": ["0.17 (×2): up, filled, 63% on W, 33% on Se", "0.30: up, filled, 57% on W, 34% on Se, 9% on Sc", "1.98: up, empty, 72% on W, 28% on Se", "0.32: down, filled, 62% on W, 30% on Se, 7% on Sc", "1.01: down, empty, 60% on W, 33% on Se, 8% on Sc", "1.13: down, empty, 55% on W, 36% on Se, 9% on Sc"], "r²SCAN+rVV10 with spin–orbit coupling": ["0.19 (×2): filled", "0.46 (×2): empty"]}, "charge_correction_eV": 0.77, "nearest_atoms": ["Sc 0.00 0.00 0.00", "Se 1.74 -0.97 1.68", "Se 1.74 -0.97 -1.68", "Se -1.74 -0.97 1.68", "Se -1.74 -0.97 -1.68", "Se 0.00 2.05 1.67", "Se 0.00 2.05 -1.67", "W -1.65 -2.87 0.00", "W 1.65 -2.88 0.00", "W -3.37 -0.04 0.00", "W 3.37 -0.04 0.00", "W -1.65 3.00 0.00", "W 1.65 3.00 0.00"], "next_states_found": [{"higher_by_eV": {"HSE06": 0.0}, "net_spin_μB": 0, "structure": "One Sc lies on a site of W, with 6 Se at 2.61 (×4) and 2.64 (×2) Å and 6 W at 3.32 (×2), 3.38 (×2) and 3.42 (×2) Å. Its moments are opposed (a broken-symmetry state), so this isn't a true gap between multiplets."}]}, {"charge": -2, "method": "HSE06", "net_spin_μB": 1, "structure": "One Sc lies 0.05 Å sideways from a site of W, with 6 Se at 2.59 (×2) and 2.63 (×4) Å and 6 W at 3.30 (×2), 3.35 (×2) and 3.42 (×2) Å.", "largest_moments_μB": ["W 0.32", "W 0.32", "Sc 0.07"], "Bader_charges_e": ["Sc +1.65"], "one_electron_levels_in_the_gap_eV": {"HSE06": ["0.36: up, filled, 57% on W, 38% on Se, 5% on Sc", "0.39: up, filled, 63% on W, 31% on Se, 6% on Sc", "0.56: up, filled, 55% on W, 36% on Se, 9% on Sc", "0.46: down, filled, 61% on W, 32% on Se, 7% on Sc", "0.56: down, filled, 57% on W, 35% on Se, 8% on Sc", "1.22: down, empty, 57% on W, 36% on Se, 8% on Sc"], "r²SCAN+rVV10 with spin–orbit coupling": ["0.04: filled", "0.19: filled", "0.29: filled", "0.38: filled", "0.43: filled", "0.61: empty"]}, "charge_correction_eV": 3.06, "nearest_atoms": ["Sc 0.00 0.00 0.00", "Se 1.69 -0.97 -1.70", "Se 1.69 -0.97 1.70", "Se -1.78 -0.98 -1.67", "Se -0.04 2.03 -1.67", "Se -0.04 2.03 1.67", "Se -1.78 -0.98 1.67", "W 1.63 -2.87 0.00", "W 3.30 0.03 0.00", "W 1.64 2.93 0.00", "W -1.72 -2.88 0.00", "W -1.67 2.98 0.00", "W -3.42 -0.05 0.00"]}], "run_times": ["r²SCAN+rVV10 single point in our DFT code (48 atoms): 18 s on 4 vCPUs (AMD EPYC).", "r²SCAN+rVV10 rough relaxations of the search, up to eight in turn, in our DFT code, 16 runs (48 atoms): 43 to 1,648 s each on 4 vCPUs (AMD EPYC, Intel Xeon).", "relaxations with a learned potential, and not DFT (48 atoms): 8 s on one shared H100.", "relaxations with the learned potential PET-MAD, and not DFT (48 atoms): 40 s on 16 vCPUs (Intel Xeon).", "r²SCAN+rVV10 single point in our DFT code, 6 runs (108 atoms): 36 to 204 s each on 16 vCPUs (AMD EPYC, Intel Xeon).", "r²SCAN+rVV10 relaxation in our DFT code, 8 runs (108 atoms): 86 to 205 s each on 16 vCPUs (AMD EPYC).", "HSE06 single point in our DFT code (108 atoms): 14 s on one H200.", "HSE06 relaxation in our DFT code, 12 runs (108 atoms): 13 to 26 s each on one H200.", "HSE06 search for a lower electronic state in our DFT code, 4 runs (108 atoms): 38 to 46 s each on one H200.", "r²SCAN+rVV10 search for a lower electronic state in our DFT code, 6 runs (108 atoms): 342 to 2,003 s each on 16 vCPUs (AMD EPYC, Intel Xeon).", "screened hybrid single point in our DFT code (108 atoms): 24 s on one H100.", "screened hybrid single point with a search for a lower electronic state in our DFT code, 4 runs (108 atoms): 92 to 109 s each on one H200.", "rev-vdW-DF2 single point in our DFT code (108 atoms): 27 s on 16 vCPUs (AMD EPYC).", "rev-vdW-DF2 relaxation with a search for a lower electronic state in our DFT code, 4 runs (108 atoms): 202 to 275 s each on 16 vCPUs (AMD EPYC, Intel Xeon).", "r²SCAN+rVV10 spin–orbit single point in our DFT code (108 atoms): 14 s on one H100.", "r²SCAN+rVV10 spin–orbit single point with a search for a lower electronic state in our DFT code, 2 runs (108 atoms): 59 to 63 s each on one H100.", "r²SCAN+rVV10 spin–orbit single point with a search for a lower electronic state in our DFT code, 2 runs (108 atoms): 38 to 100 s each on one H200."]}